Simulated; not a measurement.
{"formula": "La2Rh4Sn3Bi", "space_group": "P-4m2", "property": "orbital make-up of the electronic states", "method": {"name": "r²SCAN, with Löwdin's projections of the states", "program": "our DFT code", "known_error": "In our tests on 61 crystals, our DFT code and VASP agreed within 0.05 eV on a centre and 1 point on a share nine times in ten, but another choice of orbitals often changes a share by 10 to 60% of itself, and typically moves a centre by 0.1 eV, or by 0.3 for an early metal's d and 0.7 for a metal's p."}, "notes": ["Our DFT code projects the states on free atoms' orbitals, made orthogonal by Löwdin's method, and our own script averages over energy, so counts and shares are approximate.", "A shell's centre is the mean energy of the middle 80% of its filled states, over all its element's atoms, and its marks are the means around their 10% and 90% points. Its count includes its share of the bonds, so a formally empty shell has one too.", "Energies are from the Fermi level, and states are counted down to −12 eV, or −17 for La 5d, Sn 5s, Sn 5p, Bi 6s and Bi 6p. A shell may have gaps between its marks, so its centre is a mean and needn't be a level. Weight in a distant band can pull a mark far out, and the centre too.", "Densities of states are of both spins, and are converged to about 5%, except beside narrow peaks and in dips. Those at the Fermi level are averaged over about 0.1 eV, so beside a steep edge they take in its tail.", "The rest of the states lies in shells that aren't named, such as most elements' outer s, or in no orbital, as between the atoms. Most metals' empty p shells aren't projected on, so their neighbours' counts and shares take in part of that weight.", "The d shell of La is wide enough to take in part of the neighbours' states, so its weight in the filled states and at the Fermi level can be too high.", "The f shell of La is empty in the free atom, so its count is mixed in from other states, and its weight in the filled states and at the Fermi level depends much on the projection.", "These states are calculated without spin–orbit coupling, which would split Bi 6p and Sn 5p."], "values": {"filled_shells": {"La 5d": {"electrons_per_atom": 2.0, "centre_eV": -2.36, "lower_mark_eV": -6.7, "upper_mark_eV": -0.3}, "La 4f": {"electrons_per_atom": 0.2, "centre_eV": -1.65, "lower_mark_eV": -4.2, "upper_mark_eV": -0.2}, "Rh 4d": {"electrons_per_atom": 8.5, "centre_eV": -2.45, "lower_mark_eV": -4.1, "upper_mark_eV": -1.2}, "Sn 5s": {"electrons_per_atom": 1.3, "centre_eV": -7.93, "lower_mark_eV": -8.8, "upper_mark_eV": -4.0}, "Sn 5p": {"electrons_per_atom": 2.6, "centre_eV": -3.07, "lower_mark_eV": -4.9, "upper_mark_eV": -0.7}, "Bi 6s": {"electrons_per_atom": 1.6, "centre_eV": -11.69, "lower_mark_eV": -12.4, "upper_mark_eV": -5.9}, "Bi 6p": {"electrons_per_atom": 3.1, "centre_eV": -3.68, "lower_mark_eV": -6.6, "upper_mark_eV": -0.7}}, "states_at_the_fermi_level_per_eV_per_atom": 0.6, "mean_states_per_eV_per_atom_in_ranges_from_the_fermi_level": {"−1.5 to 0 eV": 0.62, "−0.3 to 0 eV": 0.56, "0 to 0.3 eV": 0.69, "0 to 1.5 eV": 0.57}, "shares_at_the_fermi_level_percent": {"Rh 4d": 38, "La 5d": 24, "Sn 5p": 22, "Bi 6p": 4, "La 4f": 3, "Sn 5s": 2, "Bi 6s": 1, "the rest": 6}, "states_at_the_fermi_level_per_eV_per_atom_of_its_element": {"La 5d": 0.73, "La 4f": 0.077, "Rh 4d": 0.58, "Sn 5s": 0.049, "Sn 5p": 0.43, "Bi 6s": 0.06, "Bi 6p": 0.23}}, "structure": {"cell": {"a": 4.575, "c": 10.652}, "sites": [["La", "2g", 0, 0.5, 0.2455], ["Rh", "1a", 0, 0, 0], ["Rh", "1b", 0.5, 0.5, 0], ["Rh", "2g", 0, 0.5, 0.6324], ["Sn", "1c", 0.5, 0.5, 0.5], ["Sn", "2g", 0, 0.5, 0.8752], ["Bi", "1d", 0, 0, 0.5]], "relaxed_in": "r²SCAN", "starting_structure": "a calculated one from the Alexandria database"}, "ground_state": {"method": "r²SCAN", "program": "our DFT code", "energy_above_hull_meV_per_atom": 70, "magnetic_order": "none"}, "notes_on_the_results": {"notes": ["Within 1.5 eV of the Fermi level the density of states, per eV and atom and averaged over about 0.1 eV, is highest (0.79) at the lower end of that range. Within 1.5 eV of the Fermi level it is lowest (0.41) at +1.10 eV."]}, "run_times": {"this_property": ["Our DFT code, r²SCAN single point with density of states (10 atoms, 256 k-points, 1,372-point k-mesh for the density of states): 42 s on 16 vCPUs (AMD EPYC)."]}}